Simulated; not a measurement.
{"formula": "RbLi2P", "space_group": "Pmmn", "property": "refractive index and optical absorption", "method": {"name": "r²SCAN by independent particles, moved to HSE06's gap, without excitons, local fields, phonons or spin–orbit coupling", "program": "dft", "known_error": "In our tests on 54 crystals with direct gaps over 1.2 eV, it missed the refractive index measured below the gap by 3% on average, while Abbe numbers were about a quarter too high, and absorption near the edge was often only half the measured."}, "notes": ["The onsets share the error of HSE06's gap. In our tests on 150 semiconductors to which it gave 1 to 4 eV, HSE06 missed the measured gap by 0.3 eV on average, and was up to about 1 eV too narrow in ionic ones.", "The remaining notes are on the crystal's structure and ground state.", "The gap in r²SCAN is typically 20 to 30% too narrow, by our tests."], "caution": "Some of these results are doubtful; see the notes after them.", "values": {"refractive_index_at_long_wavelengths": 2.29, "electronic_permittivity": 5.26, "refractive_index_at_589_nm": 2.63, "refractive_index_at_589_nm_by_polarisation": {"along a": 2.45, "along b": 2.73, "along c": 2.72}, "birefringence_at_long_wavelengths": 0.109, "birefringence_at_589_nm": 0.285, "abbe_number": null, "onset_of_direct_absorption_at_1_per_μm_eV": 2.02, "onset_above_band_gap_eV": 0.51, "onset_of_direct_absorption_at_10_per_μm_eV": 2.65, "direct_absorption_at_589_nm_per_μm": 1.8, "efficiency_of_an_ideal_solar_cell_0.5_μm_thick_by_direct_absorption_percent": 18.9}, "structure": {"origin_choice": 2, "cell": {"a": 4.341, "b": 6.784, "c": 6.348}, "sites": [["Rb", "2a", 0.25, 0.25, 0.0949], ["Li", "4e", 0.25, 0.0624, 0.5836], ["P", "2b", 0.25, 0.75, 0.3665]], "relaxed_in": "r²SCAN", "starting_structure": "a calculated one, made by putting other elements into a structure from the Materials Project or the Crystallography Open Database and relaxing it with the learned potential PET-OMat"}, "ground_state": {"method": "r²SCAN", "program": "dft", "energy_above_hull_meV_per_atom": 0, "magnetic_order": "none"}, "notes_on_the_results": {"notes": ["Every transition is moved up by 0.25 eV, which makes the least direct gap 1.51 eV, as in HSE06. That is also its band gap.", "The transition across r²SCAN's least direct gap, at Γ, is weak: its Kane energy 2|p|²/m is 0.36 eV, as a mean over polarisations (1.1 along a, 0.00 along b and 0.00 along c). The first transition at that point whose mean Kane energy is 1 eV or more lies 0.49 eV higher.", "Direct absorption that is under 1 per μm, but can still matter in a thick piece, begins at the least direct gap of 1.51 eV.", "Some polarisation reaches 1 per μm at 1.99 eV, and at 2.35 eV all of them do, a spread of 0.36 eV. By axis, it is first reached at 2.25 eV along a, 1.99 eV along b and 2.35 eV along c.", "Up to 9 eV, the mean ε₂, smoothed by 0.1 eV, has peaks of 9.9 at 4.2 eV and 8.3 at 5.4 eV.", "Light of 589 nm lies above the direct gap, so the index there is the real part of a complex one, which we haven't tested and which can change fast with the wavelength. The mean index rises by 0.3467 from 656 to 486 nm, for an Abbe number of 4.7, which doesn't count, since the crystal absorbs at or near those wavelengths.", "Sunlight (AM1.5G) offers 28.8 mA/cm² above the band gap of 1.51 eV, of which a film 500 nm thick on a mirror, with no reflection at its front, absorbs 17.2. With only the radiative loss of a perfect absorber with that gap, a film's efficiency would be 18.9%."]}, "run_times": {"this_property": ["HSE06 single point with band energies (8 atoms, 72 k-points, bands at 1 k-point): 9 s on 16 vCPUs (AMD EPYC).", "r²SCAN single point with independent-particle optics (8 atoms, 90 k-points, 45-point k-mesh for the optics, 56 bands, k·p interpolation between the k-points): 15 s on 4 vCPUs (AMD EPYC).", "r²SCAN single point with independent-particle optics (8 atoms, 90 k-points, 1 k-point for the optics, 13 empty bands): 6 s on 4 vCPUs (AMD EPYC).", "Together these used 3.8 vCPU-minutes."]}}